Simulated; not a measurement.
{"formula": "InSe", "space_group": "C2/m", "property": "spin–orbit splittings at the band edges", "method": {"name": "r²SCAN with spin–orbit coupling", "program": "dft", "known_error": "In our tests on 11 semiconductors with no atom heavier than tellurium, r²SCAN's split-off energies were typically 5% under the measured ones (in Carrier and Wei, arXiv:cond-mat/0403409), while its gaps are usually too narrow, and its spin splittings have had only one test against measurement (Sakano et al., arXiv:1205.3005)."}, "notes": ["The bands, and so the gap, were made self-consistent with spin–orbit coupling, with no atom moved.", "The crystal has an inversion, which with time reversal keeps every level twofold, so no band's spins are split.", "Coordinates of k are in the reciprocal axes of the conventional cell.", "The remaining notes are on the crystal's structure and ground state.", "The gap in r²SCAN+rVV10 is typically 20 to 30% too narrow, by our tests."], "caution": "The crystal's structure or ground state is in some doubt; see the notes after the results.", "structure": {"cell": {"a": 11.752, "b": 4.106, "c": 4.711, "beta": 110.35}, "sites": [["In", "4i", 0.1131, 0, 0.4644], ["Se", "4i", 0.3424, 0, 0.8506]], "relaxed_in": "r²SCAN+rVV10", "starting_structure": "a calculated one from the Materials Project"}, "values": {"r²SCAN_gap_without_the_coupling_eV": 1.28, "r²SCAN_gap_with_the_coupling_eV": 1.28, "valence_top_at": "near k = (0.58, 0, −0.33)", "conduction_bottom_at": "near k = (0.79, 0, −0.04)", "valence_spin_splitting_meV": 0, "valence_spin_splitting_coefficient_α_eV_Å": 0, "conduction_spin_splitting_meV": 0, "conduction_spin_splitting_coefficient_α_eV_Å": 0}, "measured": ["Measured on InSe (phase not stated): band gap 1.26 eV.", "Measured on InSe (rhombohedral, R3m): band gap 1.32 eV (indirect).", "Measured on InSe (phase not stated): band gap 1.3 eV (300 K)."], "ground_state": {"method": "r²SCAN+rVV10", "program": "dft", "energy_above_hull_meV_per_atom": 14, "magnetic_order": "none"}, "notes_on_the_results": {"notes": ["Without the coupling, neither edge is a threefold level that lies clear of the other bands, so no split-off energy is given.", "The remaining notes are on the crystal's structure and ground state.", "The crystal lies 14 meV per atom above another structure of this formula, one from the Materials Project in space group R3m."]}, "run_times": {"this_property": ["r²SCAN single point, 2 runs (4 atoms): 2 s (100 k-points) and 11 s (360 k-points) on 4 vCPUs (AMD EPYC).", "r²SCAN single point with band energies, 4 runs (4 atoms, 100 k-points): from 2 s (bands at 11 k-points) to 7 s (bands at 156 k-points) on 4 vCPUs (AMD EPYC), summing to 17 s.", "r²SCAN+SOC single point with band energies (4 atoms, 100 k-points, with a search for the band edges): 28 s on 16 vCPUs (AMD EPYC).", "Together these used 9.5 vCPU-minutes."]}}